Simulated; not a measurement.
{"material": "amorphous Si₆₅Al₂₁Y₁₄ oxynitride with 23% N", "family": "silicate glasses and oxynitrides", "design": {"base": "Si", "second": "Al", "second_percent": 21, "third": "Y", "third_percent": 14, "fourth": null, "fourth_percent": 0, "nitrogen": 23}, "nominal_atomic_percent": {"Al": 7.96, "N": 14.28, "O": 47.8, "Si": 24.65, "Y": 5.31}, "method": "One cell of this glass, which learned potentials quenched from the melt and DFT then relaxed. One cell's values scatter about the glass's. Springs kept the hot anions from pairing. So fast a quench leaves more disorder than a real glass has, and the composition may really crystallise or unmix. VASP then calculated the cells in r²SCAN+rVV10 at one k-point, without spin. A cell counts as relaxed if no force is over 0.15 eV/Å. A learned potential proposes how the ions follow a strain or a field, and directions in which it slides are pinned. That can leave one cell's modulus a fifth too high. The moduli are Voigt's averages, an upper bound. Neighbours are counted within 1.32 times the cation's usual distance to its three nearest anions, and their means are over the cations. The mean bond length averages each kind of bond's median. The formation energy is from the elements' crystals and molecules, whose runs had their own cutoff and k-meshes, with no correction. The electrons' responses are plain r²SCAN's. The spectrum is of independent electrons on a finer mesh, with the empty bands raised by HSE06's shift. Tauc's line is fitted where α is 30,000 to 200,000 per cm, and no gap is given where it ends well below the cells' lowest transitions. The index is at 633 nm, from ε∞ in a finite field, with that spectrum's dispersion.", "check_against_measurements": {"summary": "Against measurements on dense films and bulk glasses of oxides and oxynitrides, this method's mean error, and its root-mean-square error in a change, were: density 1% low and 5% (45 cases); Young's modulus 18% low and 21% (29 cases); index 1% high and 3% (34 cases); dielectric constant κ 3% low and 37% (76 cases); Tauc gap 13% low and 23% (31 cases, and 1 with no value). Over amorphous materials of all sorts, they were 1% high and 2% for 50 bond lengths, and 1% high and 13% for 53 coordination numbers. No formation energy or thermal conductivity was compared.", "properties": {"density": {"bar": "met", "least_change_taken_as_resolved": "12%"}, "Young's modulus": {"bar": "missed, with an error in a change of 21% (23% among films), against a bar of 11% and 64% for predicting no change", "least_change_taken_as_resolved": "26%"}, "refractive index": {"bar": "missed, with an error in a change of 4.1% among films, against a bar of 3.5% and 19% for predicting no change", "least_change_taken_as_resolved": "7%"}, "dielectric constant κ": {"bar": "missed, with an error in a change of 37% (45% among films), against a bar of 15% and 90% for predicting no change", "least_change_taken_as_resolved": "45%"}, "Tauc gap": {"bar": "missed, with an error in a change of 23%, against a bar of 9% and 39% for predicting no change", "least_change_taken_as_resolved": "26%"}, "mean bond length": {"bar": "missed, with an error in a change of 2.7% among films, against a bar of 2% and 22% for predicting no change", "least_change_taken_as_resolved": "4%"}, "mean coordination number": {"bar": "missed, with an error in a change of 13% (15% among films), against a bar of 10% and 69% for predicting no change", "least_change_taken_as_resolved": "17%"}}}, "atoms_in_the_cell": {"Al": 8, "N": 15, "O": 49, "Si": 26, "Y": 5}, "density_g_per_cm3": 3.083, "youngs_modulus_gpa": 120.822, "mean_coordination": 4.359, "mean_bond_length_angstrom": 1.823, "formation_energy_ev_per_atom": -2.635, "static_dielectric_constant": 7.511, "refractive_index": 1.717, "tauc_gap_ev": 5.956, "bulk_modulus_gpa": 84.395, "shear_modulus_gpa": 47.892, "electronic_dielectric_constant": 2.896, "hse06_gap_between_levels_at_gamma_ev": 4.871, "failures": [], "structure_from_the_learned_potential": {"cubic_cell_side_angstrom": 10.877, "positions_angstrom": {"Al": [[6.353, 4.019, 2.122], [10.86, 0.856, 4.031], [8.698, 9.513, 9.739], [0.209, 2.781, 6.372], [0.079, 4.056, 10.74], [4.858, 0.629, 9.023], [2.705, 10.295, 10.07], [5.959, 9.697, 0.325]], "N": [[8.591, 5.895, 7.767], [10.331, 5.942, 0.535], [10.075, 1.766, 7.658], [7.586, 5.9, 10.324], [1.061, 8.31, 4.993], [1.052, 10.504, 7.116], [1.899, 2.37, 7.018], [0.351, 2.551, 4.449], [6.73, 3.804, 8.703], [6.759, 3.277, 0.514], [4.769, 4.939, 10.416], [0.013, 2.112, 10.627], [9.542, 3.955, 9.48], [10.028, 10.609, 5.449], [3.575, 0.348, 6.104]], "O": [[9.476, 8.184, 3.659], [1.572, 2.026, 2.015], [0.648, 6.471, 7.783], [3.823, 0.651, 3.315], [7.29, 3.945, 3.581], [8.565, 1.712, 1.559], [2.389, 4.919, 6.41], [7.686, 8.238, 6.57], [9.973, 6.674, 5.646], [6.153, 10.864, 5.184], [3.008, 6.197, 8.791], [2.71, 6.618, 0.442], [5.941, 6.742, 7.853], [4.942, 3.005, 2.651], [6.518, 0.56, 0.631], [6.516, 3.379, 5.946], [2.424, 8.753, 9.391], [1.603, 10.78, 0.406], [6.022, 5.746, 1.736], [8.892, 5.819, 2.838], [9.593, 7.925, 9.913], [5.7, 1.49, 7.466], [10.548, 4.36, 6.59], [10.594, 0.409, 2.287], [5.25, 10.093, 7.776], [1.762, 4.487, 10.261], [3.719, 2.929, 5.127], [4.493, 10.228, 10.278], [0.103, 4.056, 2.09], [3.031, 0.584, 8.729], [8.292, 1.521, 9.761], [7.07, 5.895, 5.561], [9.396, 10.062, 8.234], [3.206, 6.834, 3.823], [6.983, 9.281, 9.846], [5.351, 7.592, 0.102], [6.938, 7.787, 3.58], [3.605, 9.166, 4.512], [4.873, 2.157, 9.842], [5.007, 4.952, 4.277], [9.205, 10.238, 0.405], [2.504, 4.096, 3.236], [4.352, 3.687, 7.511], [0.445, 6.371, 3.247], [2.981, 7.432, 6.534], [1.526, 10.783, 4.424], [5.423, 9.54, 1.997], [8.069, 10.545, 2.972], [8.261, 7.721, 1.271]], "Si": [[7.28, 6.746, 6.962], [1.152, 3.189, 3.092], [7.538, 1.805, 0.302], [5.887, 3.165, 7.395], [6.536, 4.578, 4.843], [3.999, 3.743, 3.762], [8.131, 4.808, 9.037], [2.251, 6.205, 7.347], [3.08, 3.441, 6.53], [2.741, 7.83, 4.933], [10.698, 7.328, 4.388], [3.204, 10.764, 4.51], [0.748, 1.155, 0.918], [3.103, 5.405, 10.342], [8.267, 7.329, 2.838], [10.108, 5.794, 7.002], [9.725, 2.258, 9.299], [0.705, 9.849, 5.587], [9.017, 0.146, 1.768], [5.682, 3.508, 10.091], [5.992, 6.09, 0.109], [8.91, 6.829, 0.044], [5.232, 0.199, 6.481], [2.341, 0.766, 7.252], [10.218, 0.143, 7.277], [10.377, 5.57, 2.188]], "Y": [[4.736, 8.178, 8.804], [5.867, 0.667, 2.821], [1.002, 7.312, 10.04], [4.868, 7.531, 2.596], [7.937, 9.491, 4.957]]}}, "structure_relaxed_by_dft": {"cubic_cell_side_angstrom": 10.87, "positions_angstrom": {"Al": [[6.349, 4.012, 2.12], [10.842, 0.85, 4.031], [8.695, 9.495, 9.723], [0.206, 2.787, 6.362], [0.076, 4.056, 10.746], [4.868, 0.617, 9.028], [2.706, 10.283, 10.059], [5.954, 9.66, 0.317]], "N": [[8.581, 5.897, 7.761], [10.312, 5.933, 0.541], [10.059, 1.774, 7.64], [7.58, 5.902, 10.315], [1.063, 8.307, 4.992], [1.05, 10.51, 7.12], [1.891, 2.386, 7.039], [0.348, 2.548, 4.446], [6.725, 3.806, 8.699], [6.755, 3.267, 0.515], [4.767, 4.938, 10.417], [0.014, 2.112, 10.619], [9.537, 3.96, 9.48], [10.02, 10.61, 5.447], [3.569, 0.377, 6.099]], "O": [[9.474, 8.187, 3.655], [1.575, 2.023, 2.009], [0.642, 6.474, 7.783], [3.819, 0.648, 3.298], [7.297, 3.927, 3.57], [8.556, 1.699, 1.558], [2.395, 4.936, 6.406], [7.684, 8.239, 6.561], [9.969, 6.673, 5.64], [6.138, 10.87, 5.166], [3.001, 6.19, 8.798], [2.716, 6.621, 0.459], [5.921, 6.728, 7.818], [4.936, 3.008, 2.651], [6.521, 0.537, 0.61], [6.521, 3.369, 5.938], [2.419, 8.743, 9.37], [1.595, 10.756, 0.402], [6.026, 5.74, 1.736], [8.878, 5.812, 2.845], [9.593, 7.919, 9.91], [5.706, 1.485, 7.467], [10.544, 4.365, 6.593], [10.591, 0.399, 2.281], [5.243, 10.08, 7.763], [1.761, 4.479, 10.277], [3.697, 2.937, 5.12], [4.49, 10.201, 10.271], [0.098, 4.045, 2.081], [3.04, 0.582, 8.729], [8.293, 1.525, 9.747], [7.092, 5.883, 5.546], [9.392, 10.057, 8.23], [3.208, 6.828, 3.836], [6.982, 9.26, 9.827], [5.354, 7.596, 0.098], [6.927, 7.781, 3.591], [3.605, 9.172, 4.535], [4.875, 2.149, 9.836], [5.013, 4.95, 4.279], [9.214, 10.227, 0.389], [2.498, 4.1, 3.219], [4.355, 3.683, 7.501], [0.446, 6.357, 3.25], [2.981, 7.45, 6.553], [1.523, 10.78, 4.424], [5.422, 9.521, 1.994], [8.063, 10.522, 2.96], [8.254, 7.721, 1.278]], "Si": [[7.276, 6.743, 6.946], [1.147, 3.182, 3.089], [7.532, 1.797, 0.294], [5.893, 3.161, 7.391], [6.546, 4.567, 4.835], [3.991, 3.751, 3.759], [8.125, 4.807, 9.031], [2.248, 6.215, 7.352], [3.072, 3.451, 6.534], [2.744, 7.833, 4.943], [10.695, 7.33, 4.384], [3.201, 10.771, 4.51], [0.748, 1.15, 0.914], [3.101, 5.399, 10.35], [8.259, 7.327, 2.847], [10.097, 5.799, 7.0], [9.726, 2.264, 9.287], [0.705, 9.846, 5.595], [9.014, 0.133, 1.757], [5.676, 3.504, 10.088], [5.992, 6.091, 0.11], [8.898, 6.827, 0.048], [5.222, 0.204, 6.474], [2.337, 0.779, 7.259], [10.207, 0.151, 7.269], [10.364, 5.559, 2.191]], "Y": [[4.729, 8.163, 8.789], [5.856, 0.655, 2.801], [1.003, 7.319, 10.044], [4.861, 7.52, 2.601], [7.92, 9.498, 4.955]]}}, "run_times": ["melt and quench on the learned potential PET-MAD-S 1.6 (with VASP's single points, to correct its pressure), 6 runs (100 to 103 atoms): 5,510 to 7,146 s each on 4 vCPUs (AMD EPYC).", "r²SCAN+rVV10 relaxation in VASP, 6 runs (100 to 103 atoms): 310 to 717 s each on 16 vCPUs (AMD EPYC, Intel Xeon).", "r²SCAN response to a field in VASP, 4 runs (100 to 103 atoms): 975 to 1,719 s each on 16 vCPUs (AMD EPYC, Intel Xeon).", "r²SCAN+rVV10 force constants in VASP, 4 runs (100 to 103 atoms): 503 to 834 s each on 16 vCPUs (AMD EPYC, Intel Xeon).", "r²SCAN+rVV10 elastic constants in VASP, 6 runs (100 to 103 atoms): 773 to 2,689 s each on 16 vCPUs (AMD EPYC).", "HSE06 levels in VASP, 4 runs (100 to 103 atoms): 118 to 214 s each on 16 vCPUs (AMD EPYC, Intel Xeon).", "r²SCAN optical spectrum in VASP, 4 runs (100 to 103 atoms): 521 to 819 s each on 16 vCPUs (AMD EPYC)."]}